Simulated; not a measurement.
{"formula": "Ti2NbSe4", "space_group": "C2/m", "property": "plasma frequency and Fermi velocity", "method": {"name": "r²SCAN", "program": "The DFT code and BoltzTraP2 26.3.1", "known_error": "In our tests on 28 metals, its plasma frequencies missed the measured ones by 13% in the median and were mostly too high, most of all in the magnets Fe and FeSn, at 1.7 and 2.6 times the measured."}, "notes": ["BoltzTraP2 interpolated the bands from 406 irreducible k-points. The sums over the Fermi surface are at 300 K, without spin–orbit coupling, averaged over magnetic domains. The plasma frequency is Drude's, unscreened. All electrons are taken to have one mean free path λ, which isn't calculated. Correlations that make electrons heavier are left out.", "These are the figures of the magnetic order that is given, and can change much with that order.", "The remaining notes are on the crystal's structure and ground state.", "Without a U, r²SCAN can turn an insulating sulfide or selenide with moments into a metal, as r²SCAN did GaV₄S₈ in our tests, though most such metals had no gap in HSE06 either.", "r²SCAN can give a metal moments that are too large, or that the real one lacks, and can choose the wrong order."], "caution": "The crystal's structure or ground state is in some doubt; see the notes after the results.", "structure": {"cell": {"a": 13.893, "b": 3.538, "c": 6.469, "beta": 116.66}, "sites": [["Ti", "4i", 0.2529, 0, 0.2925], ["Nb", "2a", 0, 0, 0], ["Se", "4i", 0.1161, 0, 0.4525], ["Se", "4i", 0.3621, 0, 0.0303]], "relaxed_in": "r²SCAN", "starting_structure": "a calculated one from the Alexandria database"}, "values": {"plasma_frequency_eV": 1.84, "rms_fermi_velocity_1e5_m_per_s": 2.65, "resistivity_times_mean_free_path_1e-16_ohm_m2": 41.7, "lowest_plasma_frequency_eV": 1.11, "highest_plasma_frequency_eV": 2.3, "resistivity_times_mean_free_path_along_best_axis_1e-16_ohm_m2": 27.8, "resistivity_times_mean_free_path_along_worst_axis_1e-16_ohm_m2": 94.3}, "ground_state": {"method": "r²SCAN", "program": "dft", "energy_above_hull_meV_per_atom": 69, "magnetic_order": "antiferromagnetic"}, "notes_on_the_results": {"notes": ["The plasma frequency is 2.30 eV along b, 1.89 at 13° from the normal to the ab plane and 1.11 at 13° from a, with a root mean square of 1.84. On their own k-mesh, these sums have 0.37 states per eV and atom at the Fermi level.", "The resistivity times λ is 27.8 × 10⁻¹⁶ Ω m² along b, 39.4 at 6° from the normal to the ab plane and 94.3 at 6° from a, with a harmonic mean of 41.7.", "The remaining notes are on the crystal's structure and ground state.", "In its magnetic order, a distortion strains the crystal by up to 0.2% and shifts atoms by up to 0.03 Å, which is averaged out in the structure that is given."]}, "run_times": {"this_property": ["r²SCAN single point with band energies, 3 runs (14 atoms, 7×7×7 k-mesh, spin-polarised): from 61 s (bands at 172 k-points) to 92 s (bands at 406 k-points) on 16 vCPUs (AMD EPYC), summing to 3.9 min.", "BoltzTraP2, band interpolation and Boltzmann transport, 2 runs (14 atoms, 14 bands): 4 s (172 irreducible k-points) and 5 s (406 irreducible k-points) on 4 vCPUs (AMD EPYC).", "Together these used 62 vCPU-minutes."]}}